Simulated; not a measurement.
{"formula": "MnGa", "space_group": "P4/mmm", "property": "lattice thermal conductivity", "of": {"temperature_K": 300}, "method": {"name": "the phonons' Boltzmann equation with three-phonon, four-phonon and isotope scattering but none by electrons or spins, and wave-like tunnelling between branches, on forces from r²SCAN", "program": "The DFT code, phono3py 4.13 and FourPhonon 1.3, with our own scripts for the force constants", "known_error": "In our test on six metals, against the lattice's part in published calculations that have the electrons' scattering, three came within 15% and three were about 2 to 4 times too high, and four carbides and nitrides that we checked for their high values were 4 to 9 times too high."}, "notes": ["The conductivity is a mean over directions, for the perfect lattice as it is at 0 K, whether or not that survives to this temperature.", "The force constants were fitted to the forces in 78 randomly displaced supercells, without the long-range forces of Born charges, which need a gap.", "The forces are those of its antiferromagnetic order at 0 K. Heat that the spins carry is left out, and so is their scattering of phonons.", "In r²SCAN the crystal has no gap, or one of under 0.1 eV. Heat that electrons carry, which is most of a good metal's, is left out, and so is their scattering of phonons. In our test, InAs, InSb and black phosphorus, whose calculated gaps are under 0.1 eV, came within 13% of their measured conductivities. Cu, TiC and θ-TaN came within 15% of the lattice's part in published calculations that have that scattering, but W was 4 times as high. Al was about 2 to 3.5 times as high as published even without it.", "The strongest bonds set the cubic forces' share, which says little of a loosely held atom.", "The carriers' medians are weighted by the heat that each mode carries, and that of the free path needn't be the product of the other two. These medians follow whichever modes still carry the heat, so more scattering can raise them.", "Branches are counted from the lowest at each wavevector.", "The phonons' mesh has 10,051 wavevectors, and a listed mode's share of the heat is that of all its equivalent wavevectors together. The modes nearest Γ also stand for the longer waves that the mesh misses, so their shares, and those of the lowest frequencies, depend on the mesh. The four-phonon rates are sampled at random, so the lifetime and share of a mode that is scattered mostly that way can be far off.", "The grains' walls are taken to scatter every phonon.", "The heat capacity and the diffusivity too are the vibrations' alone.", "The supercells' electrons are smeared by 0.2 eV, which weakens any anomaly that comes from the Fermi surface.", "Wavevectors q are in the reciprocal axes of the conventional cell.", "The remaining notes are on the crystal's structure and ground state.", "r²SCAN can give a metal moments that are too large, or that the real one lacks, and can choose the wrong order.", "r²SCAN's large moments on Mn made several metals' volumes over 5% too large in our tests."], "caution": "The crystal's structure or ground state is in some doubt; see the notes after the results.", "values": {"conductivity_W_per_m_K": 15, "conductivity_by_axis_W_per_m_K": {"a": 16, "b": 16, "c": 14}, "isotopically_pure_conductivity_W_per_m_K": 16, "conductivity_in_100_nm_grains_W_per_m_K": 12, "lattice_thermal_diffusivity_mm2_per_s": 5.5, "isochoric_heat_capacity_MJ_per_m3_K": 2.77, "heat_carriers": {"median_free_path_nm": 14, "median_speed_km_per_s": 2.3, "median_lifetime_ps": 5.4, "percent_of_heat_capacity_that_carries_half_the_heat": 12}, "frequency_below_which_heat_is_carried_cm-1": {"50%": 132, "90%": 192}, "percent_of_heat_by_frequency_cm-1": {"0 to 25": 5, "25 to 50": 9, "50 to 75": 8, "75 to 100": 8, "100 to 125": 15, "125 to 150": 20, "150 to 175": 16, "175 to 200": 13, "200 to 225": 5, "over 225": 1}, "percent_of_heat_by_branch": {"1": 26, "2": 19, "3": 28, "4": 17, "5": 9, "6": 2}, "modes_that_carry_the_most_heat": [{"branch": 3, "at": "q = (1/23, 0, 0)", "equivalent_wavevectors": 4, "frequency_cm-1": 26, "speed_km_per_s": 5.0, "lifetime_ps": 73, "percent_of_heat": 1.5}, {"branch": 3, "at": "q = (0, 0, 1/19)", "equivalent_wavevectors": 2, "frequency_cm-1": 20, "speed_km_per_s": 4.2, "lifetime_ps": 170, "percent_of_heat": 1.1}, {"branch": 3, "at": "q = (1/23, 0, 1/19)", "equivalent_wavevectors": 8, "frequency_cm-1": 37, "speed_km_per_s": 5.2, "lifetime_ps": 23, "percent_of_heat": 0.8}, {"branch": 1, "at": "q = (1/23, 0, 1/19)", "equivalent_wavevectors": 8, "frequency_cm-1": 18, "speed_km_per_s": 2.6, "lifetime_ps": 89, "percent_of_heat": 0.8}, {"branch": 3, "at": "q = (1/23, 1/23, 0)", "equivalent_wavevectors": 4, "frequency_cm-1": 36, "speed_km_per_s": 4.8, "lifetime_ps": 50, "percent_of_heat": 0.8}, {"branch": 1, "at": "q = (1/23, 0, 0)", "equivalent_wavevectors": 4, "frequency_cm-1": 16, "speed_km_per_s": 3.0, "lifetime_ps": 110, "percent_of_heat": 0.8}, {"branch": 1, "at": "q = (1/23, 1/23, 1/19)", "equivalent_wavevectors": 8, "frequency_cm-1": 23, "speed_km_per_s": 3.0, "lifetime_ps": 49, "percent_of_heat": 0.6}, {"branch": 3, "at": "q = (2/23, 1/23, 1/19)", "equivalent_wavevectors": 16, "frequency_cm-1": 64, "speed_km_per_s": 5.0, "lifetime_ps": 10, "percent_of_heat": 0.5}], "heat_capacity_weighted_anharmonic_linewidth_percent_of_frequency": 0.96, "cubic_forces_at_classical_thermal_displacements_percent_of_harmonic": 18, "four_phonon_percent_of_heat_carrying_phonons_scattering": 17, "tunnelling_percent_of_conductivity": 0}, "structure": {"cell": {"a": 2.78, "c": 3.654}, "sites": [["Mn", "1a", 0, 0, 0], ["Ga", "1d", 0.5, 0.5, 0.5]], "relaxed_in": "r²SCAN", "starting_structure": "a calculated one from the Materials Project"}, "ground_state": {"method": "r²SCAN", "program": "dft", "energy_above_hull_meV_per_atom": 0, "magnetic_order": "antiferromagnetic"}, "notes_on_the_results": {"notes": ["The conductivity would be 34% higher without four-phonon scattering, and 13% lower in the relaxation-time approximation.", "Our own correction for the longest sound waves, which phono3py's mesh samples poorly, gives 3% of the conductivity.", "A separate calculation of its harmonic spectrum, by frozen waves, found no imaginary mode at its own wavevectors.", "The remaining notes are on the crystal's structure and ground state.", "Against the structure on which the magnetic orders were first compared, the lowest one's relaxation strains the crystal by up to 3.6%."]}, "run_times": {"this_property": ["Drawing of randomly displaced supercells: 1 s on 4 vCPUs (Intel Xeon).", "r²SCAN single point, 82 runs (spin-polarised): from 23 s (16 atoms, 80 k-points) to 8.8 min (32 atoms, 120 k-points) on 16 vCPUs, summing to 2.5 h.", "phono3py and FourPhonon, phonon Boltzmann transport with three-phonon scattering and randomly sampled four-phonon processes, after a fit of force constants to given forces (2 atoms, 10,051 three-phonon q-points): 4.2 min on 16 vCPUs (Intel Xeon).", "Together these used 40 vCPU-hours."]}}